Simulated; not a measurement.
{"formula": "CeRh6Si4", "space_group": "P-6m2", "property": "orbital make-up of the electronic states", "method": {"name": "r²SCAN, with Löwdin's projections of the states", "program": "our DFT code", "known_error": "In our tests on 61 crystals, our DFT code and VASP agreed within 0.05 eV on a centre and 1 point on a share nine times in ten, but another choice of orbitals often changes a share by 10 to 60% of itself, and typically moves a centre by 0.1 eV, or by 0.3 for an early metal's d and 0.7 for a metal's p."}, "notes": ["Our DFT code projects the states on free atoms' orbitals, made orthogonal by Löwdin's method, and our own script averages over energy, so counts and shares are approximate.", "A shell's centre is the mean energy of the middle 80% of its filled states, over all its element's atoms, and its marks are the means around their 10% and 90% points. Its count includes its share of the bonds, so a formally empty shell has one too.", "Energies are from the Fermi level, and states are counted down to −12 eV, or −17 for Ce 5d and Si 3p. A shell may have gaps between its marks, so its centre is a mean and needn't be a level. Weight in a distant band can pull a mark far out, and the centre too.", "Densities of states are of both spins, and are converged to about 5%, except beside narrow peaks and in dips. Those at the Fermi level are averaged over about 0.1 eV, so beside a steep edge they take in its tail.", "The rest of the states lies in shells that aren't named, such as most elements' outer s, or in no orbital, as between the atoms. Most metals' empty p shells aren't projected on, so their neighbours' counts and shares take in part of that weight.", "The d shell of Ce is wide enough to take in part of the neighbours' states, so its weight in the filled states and at the Fermi level can be too high.", "These states are calculated without spin–orbit coupling, which would split Ce 4f.", "The remaining notes are on the crystal's structure and ground state.", "r²SCAN leaves the 4f electron of trivalent Ce at the Fermi level, which can make an insulator a metal. A partly filled 4f shell has several states in r²SCAN, and a calculation can end in one that is up to 0.1 eV per atom above the lowest."], "caution": "The crystal's structure or ground state is in some doubt; see the notes after the results.", "structure": {"cell": {"a": 6.978, "c": 3.788}, "sites": [["Ce", "1a", 0, 0, 0], ["Rh", "3j", 0.5323, 0.4677, 0], ["Rh", "3k", 0.1986, 0.8014, 0.5], ["Si", "1c", "1/3", "2/3", 0], ["Si", "3k", 0.7978, 0.2022, 0.5]], "relaxed_in": "r²SCAN", "starting_structure": "a calculated one from the Open Quantum Materials Database"}, "values": {"filled_shells": {"Ce 5d": {"electrons_per_atom": 2.4, "centre_eV": -3.18, "lower_mark_eV": -7.5, "upper_mark_eV": -0.7}, "Ce 4f": {"electrons_per_atom": 1.1, "centre_eV": -1.01, "lower_mark_eV": -3.1, "upper_mark_eV": -0.1}, "Rh 4d": {"electrons_per_atom": 8.4, "centre_eV": -3.14, "lower_mark_eV": -5.7, "upper_mark_eV": -1.3}, "Si 3p": {"electrons_per_atom": 2.6, "centre_eV": -4.4, "lower_mark_eV": -7.0, "upper_mark_eV": -1.4}}, "states_at_the_fermi_level_per_eV_per_atom": 0.37, "mean_states_per_eV_per_atom_in_ranges_from_the_fermi_level": {"−1.5 to 0 eV": 0.59, "−0.3 to 0 eV": 0.41, "0 to 0.3 eV": 1.02, "0 to 1.5 eV": 1.15}, "shares_at_the_fermi_level_percent": {"Rh 4d": 43, "Ce 4f": 32, "Si 3p": 12, "Ce 5d": 6, "the rest": 7}, "states_at_the_fermi_level_per_eV_per_atom_of_its_element": {"Ce 5d": 0.24, "Ce 4f": 1.31, "Rh 4d": 0.29, "Si 3p": 0.12}}, "ground_state": {"method": "r²SCAN", "program": "our DFT code", "energy_above_hull_meV_per_atom": 0, "magnetic_order": "antiferromagnetic", "kind_of_order_is_decided_in_this_method": false}, "notes_on_the_results": {"notes": ["Within 1.5 eV of the Fermi level the density of states, per eV and atom and averaged over about 0.1 eV, is highest (2.61) at +0.55 eV. It stays above half of that from +0.23 to +0.78 eV. Within 1.5 eV of the Fermi level it is lowest (0.34) at +1.40 eV.", "The remaining notes are on the crystal's structure and ground state.", "The magnetic order is undecided, since the lowest states are too close to rank with confidence. Only some starts reach its moments, and DFT often gives such a metal moments that the real one lacks, so this one's may not be real."]}, "run_times": {"this_property": ["Our DFT code, r²SCAN single point with density of states (22 atoms, 180 k-points, 1,089-point k-mesh for the density of states, spin-polarised): 2.5 min on 16 vCPUs (AMD EPYC)."]}}